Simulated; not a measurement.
{"formula": "Sr2RhPd3Ge4", "space_group": "P-4m2", "property": "Bader charges", "method": {"name": "r²SCAN, with Bader's analysis of the density", "program": "our DFT code", "known_error": "In our tests on over 100 crystals, our DFT code's and VASP's mean charges of an element differed by 0.01 e in the median, and by about 0.3 e at most, in perchlorates, where our DFT code's match a calculation with all the electrons."}, "notes": ["Sites are numbered by element in the order of the structure's list, and are given only where an element's atoms differ by 0.05 e or more.", "A Bader charge is not an oxidation state: in a salt it's usually smaller, and in an alloy it also counts how the atoms share the space.", "Our own script averages the atoms' charges, and gives any maximum of the density on a bond between two like atoms of a non-metal or metalloid to those atoms.", "Electrons between the atoms, as in an electride, count as an atom's unless the density has a maximum there."], "values": {"mean_charges_e": {"Sr": 1.41, "Rh": -0.6, "Pd": -0.72, "Ge": -0.01}, "charges_of_unlike_sites_e": {"Pd1": -0.55, "Pd2": -0.81}, "mean_basin_volumes_Å3": {"Sr": 17.9, "Rh": 20.8, "Pd": 21.3, "Ge": 18.6}}, "structure": {"cell": {"a": 4.305, "c": 10.513}, "sites": [["Sr", "2g", 0, 0.5, 0.2531], ["Rh", "1a", 0, 0, 0], ["Pd", "1b", 0.5, 0.5, 0], ["Pd", "2g", 0, 0.5, 0.6314], ["Ge", "1c", 0.5, 0.5, 0.5], ["Ge", "1d", 0, 0, 0.5], ["Ge", "2g", 0, 0.5, 0.8774]], "relaxed_in": "r²SCAN", "starting_structure": "a calculated one from the Alexandria database"}, "ground_state": {"method": "r²SCAN", "program": "our DFT code", "energy_above_hull_meV_per_atom": 42, "magnetic_order": "none"}, "run_times": {"this_property": ["Our DFT code, r²SCAN single point with Bader charges (10 atoms, 432 k-points): 44 s on 4 vCPUs (AMD EPYC)."]}}